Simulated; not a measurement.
{"formula": "PdAg5Zn6", "space_group": "Immm", "property": "relaxed structure and formation energy", "method": {"name": "r²SCAN", "program": "dft", "known_error": "On alloys and other crystals with few anions or none in our tests, it missed measured formation enthalpies by 0.05 eV per atom and volumes by 1.5% on average. Its competing phases and elements may have used any of our builds. Put on one zero, their energies agreed within 0.13 meV per atom in nine of ten, but about one magnetic run in fifty ended in another state."}, "notes": ["The hull is built from a list of measured and predicted phases of these elements, in the same method. Most of those were relaxed by a learned potential and then loosely by DFT, which in a few left the potential's cell as it was.", "In our tests the cohesive energies of 22 transition metals missed by 0.4 eV per atom on average, and a compound carries its elements' errors in proportion.", "The states at the Fermi level are averaged over about 0.1 eV.", "A label such as Ag1 counts that element's sites, in the structure's order.", "The formation energy is relative to fcc Pd (ferromagnetic in r²SCAN, unlike the real metal; the moments lower that metal by about 10 meV per Pd atom), fcc Ag and hcp Zn.", "Our list of phases has no other structure of this formula, so none was compared."], "caution": "Some of these results are doubtful; see the notes after them.", "values": {"formation_energy_eV_per_atom": -0.126, "energy_above_hull_meV_per_atom": 26, "cohesive_energy_eV_per_atom": 2.4, "band_gap_eV": 0.0, "states_at_fermi_level_per_eV_per_atom": 0.25, "unenhanced_sommerfeld_coefficient_mJ_per_K2_per_mol_of_atoms": 0.6, "density_g_per_cm3": 9.42, "volume_Å3_per_atom": 15.24, "magnetic_order": "none", "dimensions_of_bonding": 3, "is_polar": false, "nearest_neighbours_Å": {"Pd–Zn": 2.62, "Ag–Zn": 2.68}, "neighbours": {"Pd": "8 Zn (4 at 2.62 and 4 at 2.65 Å) and 6 Ag (2 at 3.11 and 4 at 3.20 Å)", "Ag1": "8 Zn (4 at 2.68 and 4 at 2.76 Å), 2 Pd at 3.11 Å and 4 Ag at 3.12 Å", "Ag2": "8 Zn (4 at 2.73 and 4 at 2.75 Å) and 6 Ag (2 at 3.07, 2 at 3.11 and 2 at 3.12 Å)", "Ag3": "8 Zn (4 at 2.68, 2 at 2.72 and 2 at 2.73 Å) and 4 Ag (2 at 3.07 and 2 at 3.11 Å)", "Zn1": "2 Pd at 2.65 Å, 6 Ag (2 at 2.73, 2 at 2.75 and 2 at 2.76 Å) and 5 Zn (1 at 2.91 and 4 at 3.08 Å)", "Zn2": "1 Pd at 2.62 Å, 7 Ag at 2.68 to 2.75 Å and 3 Zn (1 at 3.02 and 2 at 3.08 Å)"}, "lowest_mixture_of_other_formulas": [{"formula": "Ag2Zn", "space_group": "P-62m", "share_of_atoms": 0.531, "formation_energy_eV_per_atom": -0.038, "structure_is_from": "Alexandria"}, {"formula": "PdZn3", "space_group": "I4/mmm", "share_of_atoms": 0.333, "formation_energy_eV_per_atom": -0.376, "structure_is_from": "the Materials Project"}, {"formula": "Ag6Zn7", "space_group": "R-3m", "share_of_atoms": 0.135, "formation_energy_eV_per_atom": -0.052, "structure_is_from": "Alexandria"}], "energy_above_that_mixture_meV_per_atom": 26}, "structure": {"cell": {"a": 4.422, "b": 6.225, "c": 13.291}, "sites": [["Pd", "2a", 0, 0, 0], ["Ag", "2d", 0.5, 0, 0.5], ["Ag", "4i", 0, 0, 0.3346], ["Ag", "4j", 0.5, 0, 0.1741], ["Zn", "4h", 0, 0.2661, 0.5], ["Zn", "8l", 0, 0.2422, 0.1611]], "relaxed_in": "r²SCAN", "before_relaxation": {"source": "a calculated one from the Alexandria database", "space_group": "Immm", "cell": {"a": 4.18, "b": 7.259, "c": 12.578}, "sites": [["Pd", "2a", 0, 0, 0], ["Ag", "2d", 0.5, 0, 0.5], ["Ag", "4i", 0, 0, 0.3353], ["Ag", "4j", 0.5, 0, 0.1722], ["Zn", "4h", 0, 0.2647, 0.5], ["Zn", "8l", 0, 0.2435, 0.1617]]}}, "notes_on_the_results": {"notes": ["DFT reaches this structure both by itself and after a learned potential has taken the relaxation's first steps. No distortion of lower symmetry was looked for, except any that an order of spins or orbitals brings, so the crystal may be unstable against one.", "The crystal's relaxation moved far from the starting structure.", "No lower state came from starting with parallel spins."]}, "run_times": {"relaxation_and_ground_state": ["The learned potential PET-MAD, first guess at the structure, which DFT may not use (12 atoms): 13 s on 4 vCPUs (AMD EPYC).", "r²SCAN single point, 6 runs (12 atoms): from 12 s (200 k-points, light settings) to 32 s (480 k-points) on 4 vCPUs (AMD EPYC), summing to 2.0 min.", "r²SCAN relaxation, 3 runs (12 atoms): from 11 s (192 k-points, 5 steps) to 18 s (480 k-points, 6 steps) on 16 vCPUs (AMD EPYC), summing to 46 s.", "r²SCAN relaxation, 2 runs (12 atoms, 96 k-points): 12 s (2 steps) and 27 s (7 steps) on 4 vCPUs (AMD EPYC).", "r²SCAN single point with band energies (12 atoms, 243 k-points, bands at 220 k-points): 19 s on 16 vCPUs (AMD EPYC).", "Together these used 29 vCPU-minutes."]}}